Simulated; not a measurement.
{"formula": "Ba6Te2Se3S", "space_group": "C2/m", "property": "lattice thermal conductivity", "of": {"temperature_K": 600}, "method": {"name": "the phonons' Boltzmann equation with three-phonon, four-phonon and isotope scattering, and wave-like tunnelling between branches, on forces from r²SCAN+rVV10", "program": "The DFT code, phono3py 4.13 and FourPhonon 1.3, with our own scripts for the force constants", "known_error": "In our test of r²SCAN near 300 K on 7 crystals with such strongly damped phonons, it was typically a factor of 1.4 from the measured value, and mostly too low."}, "notes": ["Te and Se are ordered here on sites with like surroundings, over which a real sample may mix them at random. The conductivity is the ordered model's. Scattering by disorder is left out, so the disordered alloy's may be several times lower, above all where it mixes unlike masses.", "The conductivity is a mean over directions, for the perfect lattice as it is at 0 K, whether or not that survives to this temperature.", "The force constants were fitted to the forces in 118 randomly displaced supercells, with Born charges found by perturbation theory with r²SCAN.", "The strongest bonds set the cubic forces' share, which says little of a loosely held atom.", "The carriers' medians are weighted by the heat that each mode carries, and that of the free path needn't be the product of the other two. These medians follow whichever modes still carry the heat, so more scattering can raise them.", "Branches are counted from the lowest at each wavevector.", "The phonons' mesh has 714 wavevectors, and a listed mode's share of the heat is that of all its equivalent wavevectors together. The modes nearest Γ also stand for the longer waves that the mesh misses, so their shares, and those of the lowest frequencies, depend on the mesh. The four-phonon rates are sampled at random, so the lifetime and share of a mode that is scattered mostly that way can be far off.", "Tunnelling between branches is in the conductivity, and is left out of the shares of the heat and of the medians.", "An element's sites are numbered in the order in which the structure lists them.", "Wavevectors q are in the reciprocal axes of the conventional cell.", "The values leave out spin–orbit coupling.", "The remaining notes are on the crystal's structure and ground state.", "The gap in r²SCAN+rVV10 is typically 20 to 30% too narrow, by our tests.", "With spin–orbit coupling a gap in r²SCAN+rVV10 is usually too narrow, so it needn't be nearer the real one than the gap without."], "caution": "Some of these results are doubtful; see the notes after them.", "structure": {"cell": {"a": 20.69, "b": 4.741, "c": 9.51, "beta": 103.29}, "sites": [["Ba", "4i", 0.1621, 0, 0.0928], ["Ba", "4i", 0.1635, 0, 0.5714], ["Ba", "4i", 0.4968, 0, 0.7406], ["Te", "4i", 0.3336, 0, 0.1673], ["Se", "2a", 0, 0, 0], ["Se", "4i", 0.3327, 0, 0.6639], ["S", "2c", 0, 0, 0.5]], "relaxed_in": "r²SCAN+rVV10", "starting_structure": "a calculated one from the Alexandria database"}, "values": {"conductivity_W_per_m_K": 1.5, "conductivity_by_axis_W_per_m_K": {"a": 1.4, "b": 1.6, "c": 1.4}, "principal_conductivities_W_per_m_K": [1.4, 1.5, 1.6], "isotopically_pure_conductivity_W_per_m_K": 1.5, "conductivity_in_100_nm_grains_W_per_m_K": 1.2, "conductivity_by_axis_within_one_100_nm_grain_W_per_m_K": {"a": 1.1, "b": 1.3, "c": 1.2}, "frequency_below_which_heat_is_carried_in_100_nm_grains_cm-1": {"50%": 42, "90%": 83}, "percent_of_heat_by_the_lowest_three_branches_in_100_nm_grains": 60, "lattice_thermal_diffusivity_mm2_per_s": 1.4, "isochoric_heat_capacity_MJ_per_m3_K": 1.09, "heat_carriers": {"median_free_path_nm": 17, "median_speed_km_per_s": 1.7, "median_lifetime_ps": 8.2, "percent_of_heat_capacity_that_carries_half_the_heat": 2.0}, "frequency_below_which_heat_is_carried_cm-1": {"50%": 36, "90%": 77}, "percent_of_heat_by_frequency_cm-1": {"0 to 10": 8, "10 to 20": 14, "20 to 30": 17, "30 to 40": 17, "40 to 50": 17, "50 to 60": 10, "60 to 70": 4, "70 to 80": 4, "80 to 90": 4, "90 to 100": 2, "over 100": 3}, "percent_of_heat_by_branch": {"1": 34, "2": 20, "3": 15, "4": 6, "5": 4, "6": 2, "7 to 36": 19}, "modes_that_carry_the_most_heat": [{"branch": 1, "at": "q = (0, 1/17, 0)", "equivalent_wavevectors": 2, "frequency_cm-1": 7, "speed_km_per_s": 1.7, "lifetime_ps": 310, "percent_of_heat": 2.7}, {"branch": 2, "at": "q = (1/3, 0, 0)", "equivalent_wavevectors": 2, "frequency_cm-1": 9, "speed_km_per_s": 1.7, "lifetime_ps": 220, "percent_of_heat": 2.5}, {"branch": 1, "at": "q = (1/3, 0, 0)", "equivalent_wavevectors": 2, "frequency_cm-1": 9, "speed_km_per_s": 1.7, "lifetime_ps": 200, "percent_of_heat": 2.3}, {"branch": 1, "at": "q = (0, 1/17, 1/7)", "equivalent_wavevectors": 4, "frequency_cm-1": 12, "speed_km_per_s": 1.8, "lifetime_ps": 87, "percent_of_heat": 1.8}, {"branch": 1, "at": "q = (1/3, 1/17, −1/7)", "equivalent_wavevectors": 4, "frequency_cm-1": 14, "speed_km_per_s": 1.8, "lifetime_ps": 84, "percent_of_heat": 1.7}, {"branch": 2, "at": "q = (0, 1/17, 1/7)", "equivalent_wavevectors": 4, "frequency_cm-1": 12, "speed_km_per_s": 2.1, "lifetime_ps": 45, "percent_of_heat": 1.3}, {"branch": 1, "at": "q = (1/3, 1/17, 1/7)", "equivalent_wavevectors": 4, "frequency_cm-1": 16, "speed_km_per_s": 1.8, "lifetime_ps": 66, "percent_of_heat": 1.1}, {"branch": 3, "at": "q = (1/3, 0, −1/7)", "equivalent_wavevectors": 2, "frequency_cm-1": 23, "speed_km_per_s": 3.4, "lifetime_ps": 21, "percent_of_heat": 1.0}], "heat_capacity_weighted_anharmonic_linewidth_percent_of_frequency": 4.9, "that_linewidth_without_four_phonon_scattering_percent": 3.0, "cubic_forces_at_classical_thermal_displacements_percent_of_harmonic": 27, "four_phonon_percent_of_heat_carrying_phonons_scattering": 16, "tunnelling_percent_of_conductivity": 15}, "ground_state": {"method": "r²SCAN+rVV10", "program": "dft", "energy_above_hull_meV_per_atom": 27, "magnetic_order": "none"}, "notes_on_the_results": {"notes": ["The direction of the lowest principal value lies 38° from a.", "The conductivity would be 22% higher without four-phonon scattering, and unchanged in the relaxation-time approximation.", "Our own correction for the longest sound waves, which phono3py's mesh samples poorly, gives 8% of the conductivity.", "The grains' walls are taken to scatter every phonon. The conductivity in grains includes 0.23 W/(m K) of tunnelling, which was calculated again with the walls' scattering added to the modes' widths. The values by axis within one grain include tunnelling.", "Tunnelling isn't calculated again for the mean values without four-phonon scattering and with one isotope of each element, but is held at 0.23 W/(m K).", "By the fitted force constants, the lowest optical mode at Γ is 41 cm⁻¹, moving the atoms mostly along b, with 55% of its kinetic energy on Ba (32% on Ba1 and 22% on Ba2), 31% on Te and 13% on Se (13% on Se2); and the lowest mode of the waves that double the cell, at the zone-boundary point q = (1, 0, 0), is 26 cm⁻¹, moving the atoms mostly along b, with 67% of its kinetic energy on Ba (39% on Ba3 and 15% on Ba1), 17% on Se (10% on Se1) and 13% on Te. Under 40 cm⁻¹ the fit can be off by tens of cm⁻¹, and can hide a weak instability. A mode can be low because its atoms are heavy, so these shares needn't show which atom is held most loosely.", "At 600 K its phonons are strongly damped. Heat then also shifts their frequencies, which is left out, and can change the value by a third or more.", "A separate calculation of its harmonic spectrum, by frozen waves, found no imaginary mode at its own wavevectors."]}, "run_times": {"this_property": ["Drawing of randomly displaced supercells: 1 s on 4 vCPUs (AMD EPYC).", "r²SCAN+rVV10 single point, 122 runs: from 8 s (36 atoms, 4 k-points) to 32 s (60 atoms, 2×2×2 k-mesh) on 16 vCPUs (AMD EPYC), summing to 35 min.", "r²SCAN DFPT permittivity and Born charges with their ground state (12 atoms, 36 k-points, further k-points of its own for the field's response): 61 s on 16 vCPUs (AMD EPYC).", "phono3py and FourPhonon, phonon Boltzmann transport with three-phonon scattering and randomly sampled four-phonon processes, after a fit of force constants to given forces (12 atoms, 714 three-phonon q-points): 6.2 min on 16 vCPUs (AMD EPYC).", "Together these used 11 vCPU-hours."]}}